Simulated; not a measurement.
{"formula": "Tl2AlCr2Te6", "space_group": "C2/m", "property": "band gap", "method": {"name": "HSE06, without phonons or spin–orbit coupling", "program": "dft", "known_error": "In our tests HSE06 left no gap in two magnets that are measured to have one of about 1 eV or more."}, "notes": ["The calculation keeps the crystal's symmetry, so it could miss a gap that needs orbitals or charges to order, or atoms to pair.", "The remaining notes are on the crystal's structure and ground state.", "r²SCAN+rVV10 can give a metal moments that are too large, or that the real one lacks, and can choose the wrong order."], "caution": "The crystal's structure or ground state is in some doubt; see the notes after the results.", "structure": {"cell": {"a": 6.936, "b": 12.122, "c": 8.1, "beta": 106.83}, "sites": [["Tl", "4g", 0, 0.1639, 0], ["Al", "2c", 0, 0, 0.5], ["Cr", "4h", 0, 0.3293, 0.5], ["Te", "4i", 0.2746, 0, 0.3106], ["Te", "8j", 0.2343, 0.1674, 0.6944]], "relaxed_in": "r²SCAN+rVV10", "starting_structure": "a calculated one from the Alexandria database"}, "values": {"band_gap_eV": 0.0}, "ground_state": {"method": "r²SCAN+rVV10", "program": "dft", "energy_above_hull_meV_per_atom": 56, "band_gap_eV": 0.0, "band_gap_with_spin_orbit_eV": 0.0, "magnetic_order": "ferromagnetic", "kind_of_order_is_decided_in_this_method": false}, "notes_on_the_results": {"notes": ["Neither spin has a gap at the Fermi level in HSE06.", "The remaining notes are on the crystal's structure and ground state.", "The magnetic order is undecided, since the lowest states are too close to rank with confidence."]}, "run_times": {"this_property": ["HSE06 single point with band energies (11 atoms, 48 k-points, bands at 9 k-points, spin-polarised): 97 s on 16 vCPUs (Intel Xeon).", "HSE06 single point with band energies (11 atoms, 48 k-points, bands at 9 k-points, spin-polarised): 45 s on 32 vCPUs (AMD EPYC).", "PBEsol+U single point, 6 runs (11 atoms, 12 k-points, spin-polarised): 5 to 13 s each on 4 vCPUs, summing to 50 s.", "PBEsol+U search for the lowest filling of the orbitals (11 atoms, 12 k-points, spin-polarised, light settings): 53 s on 4 vCPUs (AMD EPYC).", "Together these used 57 vCPU-minutes."]}}